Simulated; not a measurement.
{"formula": "TaMnNiPt", "space_group": "Pmmm", "property": "magnetic ground state among collinear orders", "method": {"name": "r²SCAN", "program": "dft", "known_error": "On metals of V to Ni other than oxides and halides in our tests, it told rightly whether a magnet has a net moment or is an antiferromagnet in 82 of 96, made strong magnets' net moments 14% too large on average, and gave moments to 13 of 22 that have no magnetic order. Its competing phases and elements may have used any of our builds. Put on one zero, their energies agreed within 0.13 meV per atom in nine of ten, but about one magnetic run in fifty ended in another state."}, "notes": ["The moments are spins alone, and a site's is that within a sphere whose radius is about 0.4 of its atom's shortest bond.", "The values with spin–orbit coupling rest on a further run, with no atom moved and the spins started along c. All the others leave it out.", "Moments that are too large can reverse the polarisation's sign, as they do in iron.", "In our tests r²SCAN made most magnetic metals' net moments too large, a few by over half. A weak moment can be several times too large, and even a large one may not be real."], "caution": "Some of these results are doubtful; see the notes after them.", "values": {"magnetic_order": "ferrimagnetic", "kind_of_order_is_decided_in_this_method": true, "net_moment_μB_per_formula_unit": 1.92, "magnetisation_T": 0.41, "site_moments_μB": {"Ta": -0.58, "Mn": 2.81}, "spin_polarisation_at_fermi_level_percent": -85, "with_spin_orbit": {"sizes_of_spin_moments_μB": {"Ta": 0.56, "Mn": 2.8}, "net_spin_moment_μB_per_formula_unit": 1.95}, "without_it_on_the_same_k_points": {"sizes_of_spin_moments_μB": {"Ta": 0.58, "Mn": 2.82}, "net_spin_moment_μB_per_formula_unit": 1.93}, "list_of_orders": [{"order": "parallel spins on Mn with Ta opposed", "energy_meV_per_magnetic_atom": 0}, {"order": "spins opposed in none of the Mn–Mn pairs at 3.70 Å, none at 3.82 Å and half at 3.91 Å", "energy_meV_per_magnetic_atom": 100}, {"order": "spins opposed in none of the Mn–Mn pairs at 3.70 Å, none at 3.82 Å and all at 3.91 Å", "energy_meV_per_magnetic_atom": 165}, {"order": "spins opposed in all of the Mn–Mn pairs at 3.70 Å, all at 3.82 Å and none at 3.91 Å", "energy_meV_per_magnetic_atom": 255}]}, "structure": {"cell": {"a": 3.695, "b": 3.816, "c": 3.913}, "sites": [["Ta", "1a", 0, 0, 0], ["Mn", "1f", 0.5, 0.5, 0], ["Ni", "1d", 0.5, 0, 0.5], ["Pt", "1g", 0, 0.5, 0.5]], "relaxed_in": "r²SCAN", "starting_structure": "a calculated one from the Alexandria database"}, "ground_state": {"method": "r²SCAN", "program": "dft", "energy_above_hull_meV_per_atom": 93}, "notes_on_the_results": {"notes": ["By their coarse meshes of k-points, the list's energies can be several meV off.", "The polarisation is averaged over about 0.1 eV, and is negative since it favours the minority spin.", "This is the lowest state found from 11 collinear starts. The list's distances and energies, per Mn, are from rougher runs with fewer k-points, on the structure relaxed from parallel spins. With the two compared states relaxed and with the full k-points, the best other state of short period whose large spins aren't parallel (spins opposed in none of the pairs at 3.70 Å, none at 3.82 Å and all at 3.91 Å) lies 159 meV per Mn higher. An order that turns over less often, as with two layers up and two down, or unevenly, as with one spin in four, lies closer to parallel spins, at +100 meV per Mn in the rougher runs, but isn't counted as the best other state. The list leaves out further states, from +275 up."]}}